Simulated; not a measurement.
{"formula": "LuTaO4", "space_group": "I4_1/a", "property": "point defect", "of": {"defect": "Nd on Lu's site"}, "method": {"name": "HSE06 supercell at one k-point, with the atoms held where r²SCAN left them after a search in PBEsol, and corrected for its size, with the 4f electrons of Nd held in the core, as many as Nd³⁺ has", "program": "VASP 6.6.1, with our DFT code for the band gap and the permittivities, and pydefect 0.10.1 for the correction", "known_error": "This sort of defect wasn't checked systematically, but donors' levels deeper than 0.1 eV were 0.3 eV from measured ones on average, and anion vacancies' 0.5 eV; any level at which the 4f shell of Nd gains or loses an electron is missing, and so is any charge that needs one."}, "notes": ["Charges from +2 to −2 were calculated, in a supercell of 60 atoms whose images lie 9.7 Å apart. There, at one mean-value k-point, away from Γ, VASP relaxed 17 defect structures with PBEsol, and then, with r²SCAN, the best at each charge that the defect held. A relaxation stops, often at its first step in the second functional, once it is predicted to gain under 4 meV more in the first or 8 meV in the second, and that gain is counted. One that runs out of steps may have up to 50 meV left. The size correction (after Kumagai and Oba) uses a static permittivity of 16 to 25 by axis.", "The 4f electrons of Nd are held in the core, so any band edge, level or trapping that they would bring is left out.", "An electron that might trap itself beside it wasn't sought. This Nd has no valence electron left to give once the defect's charge is 0, so at +2 the further holes are on the host's atoms. Only the nearest neighbours are listed, so longer bonds may be left out.", "In such a compound of Ta, HSE06's gap may be too wide as well as too narrow, and the levels' depths err with it.", "The remaining notes are on the crystal's structure and ground state.", "In a wide-gap oxide of Ti, V, Nb, Ta, Mo or W, the gap in r²SCAN is typically 0 to 15% below the measured edge of absorption, by our tests."], "caution": "Some of these results are doubtful; see the notes after them.", "structure": {"origin_choice": 2, "cell": {"a": 5.134, "c": 10.794}, "sites": [["Lu", "4a", 0, 0.25, 0.125], ["Ta", "4b", 0, 0.25, 0.625], ["O", "16f", 0.1848, 0.0007, 0.2834]], "relaxed_in": "r²SCAN", "starting_structure": "a guess, made by putting other elements into another crystal's structure, and relaxing or resizing it with learned potentials"}, "values": {"host_band_gap_eV": 6.01, "stable_charges": null, "transition_levels": [{"charges": "+2/0", "above_valence_band_eV": null, "below_conduction_band_eV": null}]}, "ground_state": {"method": "r²SCAN", "program": "our DFT code", "energy_above_hull_meV_per_atom": 14, "magnetic_order": "none"}, "notes_on_the_results": {"notes": ["VASP then ran HSE06 on three of the defect's structures and on the perfect cell, with the atoms held. Those are the states that were stable in r²SCAN or might become so, and the hybrid hasn't tested any other charge. The valence-band top is the perfect cell's highest level, moved by r²SCAN's step from its k-point to the true top, and the gap of 6.0 eV is HSE06's by our DFT code. These values leave out spin–orbit coupling, which narrows the ground state's gap by 0.05 eV.", "The study in r²SCAN has these doubts. A hole traps itself beside it by 0.52 eV, and in the perfect crystal by 0.45 eV, so the defect hardly binds it, and the energy and levels at a charge of +1 aren't counted. Whether a charge more positive than 0 is stable isn't known, since that turns on an energy that this method can't give. The hybrid ran only on its structures, so a level beside a charge of +1 isn't settled here either.", "As the Fermi level rises through the gap, the defect's charge seems to go from +2 to 0. (+2/0) isn't settled, and came out 0.64 eV above the valence-band top and 5.37 eV below the conduction-band bottom. It takes more than one electron at once (negative U), and there the charge +1 lies 0.32 eV higher. No negative state was found to be stable in the gap.", "Counting from the valence-band top, the study from r²SCAN's energies, in the same gap, has (+2/+1) at 0.42 eV; (+1/0) at 0.52 eV. That study's energy at a charge of +1 isn't plain r²SCAN's, whose self-interaction tends to spread a carrier. The trapped hole's energy is taken from its orbital, as calculated in the same structure without that carrier. Not all of that study's levels are settled.", "At a charge of 0, it has 8 O at 2.40 Å, where Lu had 8 O at 2.29 to 2.34 Å. At a charge of +2, it has 8 O at 2.30 to 2.49 Å, where Lu had 8 O at 2.29 to 2.34 Å, and one O atom has moved 1.1 Å off its site, and two O have formed a bond of 1.50 Å.", "At a charge of +2, HSE06 leaves a force of 1.3 eV/Å, net of any in the perfect cell, on an atom, so that state might gain up to some tenths of an eV by relaxing. With self-interaction taken out, the study in r²SCAN traps a hole 0.52 eV from the valence-band top, at a charge of +1. Methods can differ by half an eV or more on such a carrier, even on one structure.", "The remaining notes are on the crystal's structure and ground state.", "The crystal lies 14 meV per atom above another structure of this formula, one from the Materials Project in space group P2/c."]}, "run_times": {"this_property": ["Our DFT code, r²SCAN single point (12 atoms, 75 k-points): 9 s on 4 vCPUs (Intel Xeon).", "Our DFT code, HSE06 single point with band energies (12 atoms, 32 k-points, bands at 2 k-points): 15 s on 16 vCPUs (AMD EPYC).", "Our DFT code, r²SCAN single point with band energies (12 atoms, 128 k-points, bands at 4 k-points): 12 s on 4 vCPUs (Intel Xeon).", "Our DFT code, r²SCAN DFPT Γ-point phonons, permittivity and Born charges with their ground state (12 atoms, 75 k-points, further k-points of its own for the field's response): 17 s on 16 vCPUs (AMD EPYC).", "pydefect, finite-size charge corrections, 21 runs: 1 to 4 s each on 4 vCPUs, summing to 46 s.", "Its runs, timed or not, include those on the perfect crystal, and the semilocal search for the defect's structures."]}}